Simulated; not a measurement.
{"formula": "Cu6AuAl2", "space_group": "P-1", "property": "optical response and colour of a metal", "method": {"name": "r²SCAN", "program": "dft", "known_error": "In our tests on 21 metals, its reflectance near 633 nm missed the measured one by 4 percentage points in the median, but by 19 to 28 in copper, TiN and AuAl₂, and in an earlier test by 38 in VN."}, "notes": ["The spectrum is that of independent particles, without local fields or spin–orbit coupling. The free electrons' damping isn't calculated, but taken as 0.1 eV. The transitions between bands are smeared by 0.1 eV, and their lifetimes, which would smooth peaks and dips, are left out.", "A reflectance is a flat surface's at normal incidence, and the colour is that of its mirror reflection in daylight. They and ε are means over polarisations. The film is free-standing and has that mean ε, and the sunlight is AM1.5G. The sphere is far smaller than the wavelength, and a value for a range is a mean over photon energy. The dip is the lowest clear local minimum from 390 to 750 nm, and its place is only rough.", "r²SCAN puts the filled d bands of Cu too high, so any transitions from them begin too low, in a true metal by some tenths of an eV.", "The lowest plasmon is taken as the first energy at which ε₁ rises through zero with an ε₂ under 2, or under 5 if that zero is sharp. The strongest peak of energy loss can lie far higher. Over 8 eV ε₁ often grazes zero, so the plasmon can be many eV wide, and another zero could have counted. Its energy hasn't been tested against measurement."], "structure": {"cell": {"a": 4.461, "b": 4.574, "c": 5.962, "alpha": 83.03, "beta": 74.72, "gamma": 78.74}, "sites": [["Cu", "2i", 0.11, 0.2279, 0.5464], ["Cu", "2i", 0.2333, 0.4363, 0.1172], ["Cu", "2i", 0.3358, 0.66, 0.6608], ["Au", "1a", 0, 0, 0], ["Al", "2i", 0.4416, 0.8787, 0.2397]], "relaxed_in": "r²SCAN", "starting_structure": "a calculated one from the Alexandria database"}, "values": {"unscreened_plasma_energy_of_free_electrons_eV": 7.81, "least_unscreened_plasma_energy_over_polarisations_eV": 7.51, "polarisation_of_plasmon_and_onset": "none, as they are those of the mean ε", "lowest_plasmon_eV": 15.98, "interband_onset_eV": null, "reflectance_percent": {"450 nm": 50, "550 nm": 53, "633 nm": 83, "650 nm": 85}, "permittivity_at_633_nm": {"ε1": -12, "ε2": 4.5}, "dip_in_reflectance": {"wavelength_nm": 510, "reflectance_percent": 46}, "interband_ε2": {"0.5 eV": 85, "0.75 eV": 37, "1 eV": 20, "1.25 eV": 9.5, "1.5 eV": 6.0, "2 eV": 3.7, "3 eV": 11, "5 eV": 6.2}, "plasmonic_quality_−ε1/ε2_at_633_nm": 2.6, "colour_CIELAB": {"L*": 81, "a*": 18, "b*": 9, "C*": 20}, "sunlight_absorbed_by_an_opaque_piece_percent": 22, "daylight_through_a_10_nm_film_percent": 49, "width_of_hyperbolic_range_eV": 0.0, "absorption_of_a_small_sphere_in_water_um2_per_um3": {"400 to 700 nm": 24, "700 to 1350 nm": 1.4}, "mean_interband_ε2_from_800_to_2500_nm": 26}, "ground_state": {"method": "r²SCAN", "program": "dft", "energy_above_hull_meV_per_atom": 28, "magnetic_order": "none"}, "notes_on_the_results": {"notes": ["The free electrons' plasma energy is 7.81 eV (8.2 at 31° from a, 7.7 at 29° from c and 7.5 at 18° from b). With the transitions between bands, the lowest plasmon lies at 15.98 eV, where the mean ε₁ rises through zero and ε₂, with the free electrons' part, is 1.2.", "Up to 8 eV, the mean ε₂ of the transitions between bands has a local peak of 11 at 2.8 eV. It is already over 1 at 0.3 eV, the lowest energy that is looked at, so no onset is given. A clear window, in which it stays under 1 just above the plasmon, is looked for only where the plasmon lies under 5 eV.", "At 633 nm, depending on the polarisation, the reflectance runs from 79 to 87%, a contrast of 8 points.", "Between 0.5 and 5 eV, a small sphere of it in water absorbs with its most prominent peak at 2.23 eV, where its cross-section for each volume is 38 μm² per μm³ and ε is −5.1 + 4.7i for the polarisation that absorbs most. By 5 eV that cross-section has risen further, to 79. The sphere's plasmon needs ε₁ near −3.5 and a small ε₂."]}, "run_times": {"this_property": ["r²SCAN single point with independent-particle optics (9 atoms, 540 k-points, 109 bands, k·p interpolation between the k-points): 77 s on 16 vCPUs (AMD EPYC)."]}}